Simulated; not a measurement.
{"material": "SnSe on MoS₂", "family": "stacked monolayers of unlike semiconductors", "design": {"first": "MoS2", "second": "SnSe"}, "what": "The band offsets of one monolayer on another. The barrier for an electron is the second sheet's conduction edge less the first's, and for a hole the first's valence edge less the second's. Where a sheet's two faces are of different elements, the one named last faces the other sheet. A polar sheet's free structure may be given either way up. No sheet's stability was tested. Structures are Cartesian, in Å.", "method": "Each free sheet is relaxed in r²SCAN+rVV10 within its structure type, after a rough relaxation in PBEsol. Its band edges against the vacuum are HSE06's, with r²SCAN's shift by spin–orbit coupling. A slightly strained common cell, relaxed in r²SCAN+rVV10, adds the dipole that joining makes. It stands for a twisted or incommensurate stack, on which the spacing and binding depend. The sheets' mixing of states and screening of each other are left out, as are excitons, and an alloy is one ordered cell. All is in VASP, without spin polarisation.", "check_against_measurements": {"summary": "No barrier for electrons was scored against a measurement in this family. Five between dichalcogenides of Mo, W or Pt were missed by 0.07 eV on average (Baranowski 2017, Li 2021, Catanzaro 2023, Zhao 2024, Zhang 2025). The one that was found for another sheet, from MoS₂ into BN, is converted from two measurements for holes that disagree (Xing 2020, Huberich 2026), and the calculation is 1.3 eV under their mean. The barrier for holes failed its check, mostly through doubtful measurements that it missed by up to 2.8 eV, as from WSe₂ into SnS₂ (Zribi 2019). It was 0.4 to 0.5 eV too small into BN from three dichalcogenides (Ulstrup 2019, Sushko 2020, Magorrian 2022), and 0.4 too large from MoSe₂ into PbI₂ (Xiao 2020). From WS₂ into GaS it is 0.97 eV, against 0.58 for stoichiometric GaS and 0.92 for a sulphur-poor film (Lu 2021). The least change below is a guess from those misses. No binding energy was checked.", "properties": {"barrier for electrons": {"bar": "unchecked", "least_change_taken_as_resolved": "0.6 eV"}}, "failed": {"barrier for holes": "an error in a change of 1.12 eV, against a bar of 0.35 and 1.07 for predicting no change, mostly through three doubtful measurements among nine"}}, "first": {"name": "MoS2", "formula": "MoS2", "structure_type": "trigonal prisms, like MoS₂", "edges_against_the_facing_vacuum_eV": {"r2SCAN": {"valence": -6.111, "conduction": -4.344}, "HSE06": {"valence": -6.361, "conduction": -4.207}, "HSE06_with_spin_orbit_shift": {"valence": -6.286, "conduction": -4.212}}, "edges_in_this_cell's_zone": ["K", "K"], "gap_eV": 2.074, "least_direct_gap_eV": 2.074, "vacuum_rise_from_far_to_facing_side_eV": 0.0, "before_relaxing": {"symbols": ["S", "Mo", "S"], "cell": [[3.1571, 0.0, 0.0], [-1.57855, 2.734129, 0.0], [0.0, 0.0, 17.153204]], "positions": [[-0.0, 1.822753, 7.0], [0.0, 0.0, 8.576602], [-0.0, 1.822753, 10.153204]]}, "relaxed": {"symbols": ["S", "Mo", "S"], "cell": [[3.174149, 0.0, 0.0], [-1.587075, 2.748894, 0.0], [0.0, 0.0, 17.111484]], "positions": [[-0.0, 1.832596, 7.0], [-0.0, 0.0, 8.555742], [-0.0, 1.832596, 10.111484]]}}, "second": {"name": "SnSe", "formula": "SnSe", "structure_type": "puckered, like black phosphorus", "edges_against_the_facing_vacuum_eV": {"r2SCAN": {"valence": -4.606, "conduction": -3.235}, "HSE06": {"valence": -4.74, "conduction": -3.15}, "HSE06_with_spin_orbit_shift": {"valence": -4.735, "conduction": -3.224}}, "edges_in_this_cell's_zone": ["0.56 Å⁻¹ from Γ", "0.63 Å⁻¹ from Γ"], "gap_eV": 1.51, "least_direct_gap_eV": 1.711, "vacuum_rise_from_far_to_facing_side_eV": -0.0, "before_relaxing": {"symbols": ["Sn", "Se", "Sn", "Se"], "cell": [[4.2735, 0.0, 0.0], [0.0, 4.7138, 0.0], [0.0, 0.0, 16.7454]], "positions": [[0.0, 0.188552, 9.7454], [2.13675, 2.168348, 9.7454], [2.13675, 2.545452, 7.0], [0.0, -0.188552, 7.0]]}, "relaxed": {"symbols": ["Sn", "Se", "Sn", "Se"], "cell": [[4.174051, 0.0, 0.0], [0.0, 4.486078, 0.0], [0.0, 0.0, 16.911539]], "positions": [[0.0, 0.180593, 9.911539], [2.087026, 2.062446, 9.670984], [2.087026, 2.423632, 7.0], [0.0, 4.305485, 7.240555]]}}, "alignment": "type II, with electrons in MoS₂ and holes in SnSe, 0.70 eV apart", "barriers_from_first_into_second_eV": {"electron": 0.809, "hole": -1.372}, "stack": {"principal_strains": [[0.0127, -0.0075], [0.0076, -0.0122]], "spacing_A": 3.282, "rigid_binding_meV_per_A2": 20.85, "rise_of_second_sheet_by_the_dipole_eV": -0.179, "before_relaxing": {"symbols": ["S", "Mo", "S", "S", "Mo", "S", "S", "Mo", "S", "S", "Mo", "S", "S", "Mo", "S", "S", "Mo", "S", "S", "Mo", "S", "S", "Mo", "S", "S", "Mo", "S", "S", "Mo", "S", "S", "Mo", "S", "S", "Mo", "S", "S", "Mo", "S", "S", "Mo", "S", "S", "Mo", "S", "S", "Mo", "S", "S", "Mo", "S", "Sn", "Se", "Sn", "Se", "Sn", "Se", "Sn", "Se", "Sn", "Se", "Sn", "Se", "Sn", "Se", "Sn", "Se", "Sn", "Se", "Sn", "Se", "Sn", "Se", "Sn", "Se", "Sn", "Se", "Sn", "Se", "Sn", "Se", "Sn", "Se"], "cell": [[8.373092, 0.0, 0.0], [-0.300822, 17.80659, 0.0], [0.0, 0.0, 23.902023]], "positions": [[5.017766, 13.965953, 7.0], [5.644987, 15.711697, 8.555742], [5.017766, 13.965953, 10.111484], [5.563387, 10.823614, 7.0], [6.190608, 12.569358, 8.555742], [5.563387, 10.823614, 10.111484], [6.109008, 7.681274, 7.0], [6.736229, 9.427018, 8.555742], [6.109008, 7.681274, 10.111484], [6.654629, 4.538935, 7.0], [7.28185, 6.284679, 8.555742], [6.654629, 4.538935, 10.111484], [7.20025, 1.396595, 7.0], [7.827471, 3.142339, 8.555742], [7.20025, 1.396595, 10.111484], [2.044861, 15.0134, 7.0], [2.672083, 16.759144, 8.555742], [2.044861, 15.0134, 10.111484], [2.590483, 11.87106, 7.0], [3.217704, 13.616804, 8.555742], [2.590483, 11.87106, 10.111484], [3.136104, 8.728721, 7.0], [3.763325, 10.474465, 8.555742], [3.136104, 8.728721, 10.111484], [3.681725, 5.586381, 7.0], [4.308946, 7.332125, 8.555742], [3.681725, 5.586381, 10.111484], [4.227346, 2.444042, 7.0], [4.854567, 4.189786, 8.555742], [4.227346, 2.444042, 10.111484], [4.472145, 17.108293, 7.0], [5.400188, 1.047446, 8.555742], [4.472145, 17.108293, 10.111484], [7.99067, 12.918507, 7.0], [0.244799, 14.664251, 8.555742], [7.99067, 12.918507, 10.111484], [0.163199, 9.776167, 7.0], [0.79042, 11.521911, 8.555742], [0.163199, 9.776167, 10.111484], [0.70882, 6.633828, 7.0], [1.336041, 8.379572, 8.555742], [0.70882, 6.633828, 10.111484], [1.254441, 3.491488, 7.0], [1.881662, 5.237232, 8.555742], [1.254441, 3.491488, 10.111484], [1.800062, 0.349149, 7.0], [2.427283, 2.094893, 8.555742], [1.800062, 0.349149, 10.111484], [7.445049, 16.060846, 7.0], [0.0, 0.0, 8.555742], [7.445049, 16.060846, 10.111484], [0.306973, 0.349207, 13.990484], [2.368698, 2.216617, 14.231039], [2.362643, 2.575031, 16.902023], [0.237822, 4.442441, 16.661468], [0.231767, 4.800855, 13.990484], [2.293493, 6.668264, 14.231039], [2.287438, 7.026678, 16.902023], [0.162617, 8.894088, 16.661468], [0.156562, 9.252502, 13.990484], [2.218287, 11.119912, 14.231039], [2.212232, 11.478326, 16.902023], [0.087411, 13.345736, 16.661468], [0.081356, 13.70415, 13.990484], [2.143082, 15.57156, 14.231039], [2.137027, 15.929974, 16.902023], [0.012206, 17.797383, 16.661468], [4.493519, 0.349207, 13.990484], [6.555245, 2.216617, 14.231039], [6.54919, 2.575031, 16.902023], [4.424368, 4.442441, 16.661468], [4.418313, 4.800855, 13.990484], [6.480039, 6.668264, 14.231039], [6.473984, 7.026678, 16.902023], [4.349163, 8.894088, 16.661468], [4.343108, 9.252502, 13.990484], [6.404834, 11.119912, 14.231039], [6.398779, 11.478326, 16.902023], [4.273957, 13.345736, 16.661468], [4.267902, 13.70415, 13.990484], [6.329628, 15.57156, 14.231039], [6.323573, 15.929974, 16.902023], [4.198752, 17.797383, 16.661468]]}, "relaxed": {"symbols": ["S", "Mo", "S", "S", "Mo", "S", "S", "Mo", "S", "S", "Mo", "S", "S", "Mo", "S", "S", "Mo", "S", "S", "Mo", "S", "S", "Mo", "S", "S", "Mo", "S", "S", "Mo", "S", "S", "Mo", "S", "S", "Mo", "S", "S", "Mo", "S", "S", "Mo", "S", "S", "Mo", "S", "S", "Mo", "S", "S", "Mo", "S", "Sn", "Se", "Sn", "Se", "Sn", "Se", "Sn", "Se", "Sn", "Se", "Sn", "Se", "Sn", "Se", "Sn", "Se", "Sn", "Se", "Sn", "Se", "Sn", "Se", "Sn", "Se", "Sn", "Se", "Sn", "Se", "Sn", "Se", "Sn", "Se"], "cell": [[8.373092, 0.0, 0.0], [-0.300822, 17.80659, 0.0], [0.0, 0.0, 23.324444]], "positions": [[5.020996, 13.970444, 7.0], [5.65258, 15.708168, 8.554319], [5.025459, 13.972368, 10.104501], [5.557896, 10.820879, 7.006566], [6.188358, 12.562344, 8.553348], [5.556198, 10.827316, 10.117264], [6.109244, 7.680141, 7.019816], [6.73437, 9.426796, 8.564077], [6.10952, 7.694708, 10.128967], [6.655447, 4.537247, 7.0302], [7.279203, 6.280813, 8.580823], [6.654698, 4.541062, 10.142115], [7.200955, 1.40118, 7.025656], [7.829328, 3.137512, 8.584858], [7.204404, 1.386657, 10.129623], [2.045032, 15.015354, 7.007869], [2.674348, 16.75044, 8.566746], [2.044021, 15.004962, 10.115913], [2.596668, 11.874694, 7.002397], [3.222631, 13.614488, 8.556183], [2.591824, 11.881807, 10.113111], [3.132784, 8.72688, 7.014101], [3.759006, 10.469894, 8.563702], [3.126693, 8.733601, 10.123982], [3.681292, 5.585789, 7.025529], [4.3078, 7.332105, 8.574067], [3.683301, 5.592647, 10.128809], [4.230087, 2.445902, 7.026197], [4.855613, 4.184248, 8.581687], [4.229497, 2.440327, 10.140844], [4.471864, 17.114448, 7.011919], [5.400727, 1.039418, 8.576828], [4.476211, 17.094036, 10.117146], [7.987956, 12.918812, 7.00021], [0.244632, 14.655703, 8.560041], [7.985579, 12.912491, 10.105127], [0.162218, 9.774541, 7.006319], [0.793261, 11.521565, 8.551345], [0.165125, 9.791469, 10.106334], [0.704102, 6.629031, 7.022968], [1.331687, 8.374371, 8.566666], [0.704813, 6.639315, 10.137088], [1.254342, 3.493962, 7.028133], [1.879593, 5.233442, 8.581159], [1.25831, 3.49059, 10.137811], [1.80557, 0.35318, 7.017746], [2.430771, 2.089993, 8.577686], [1.8067, 0.345173, 10.129241], [7.45278, 16.065322, 7.007206], [0.006729, -0.006214, 8.569217], [7.45026, 16.058726, 10.120427], [0.28044, 0.343541, 13.387748], [2.368683, 2.235149, 13.618317], [2.340682, 2.570095, 16.30808], [0.260006, 4.454824, 16.075289], [0.210238, 4.799912, 13.385136], [2.327124, 6.682912, 13.612238], [2.272179, 7.013366, 16.304224], [0.175593, 8.895, 16.116314], [0.137336, 9.212181, 13.425467], [2.225554, 11.109111, 13.626561], [2.192369, 11.463663, 16.314321], [0.106171, 13.356339, 16.10199], [0.073483, 13.711841, 13.422428], [2.172709, 15.618313, 13.646402], [2.119343, 15.926863, 16.324444], [0.021559, 17.800274, 16.073244], [4.464638, 0.359609, 13.414767], [6.576312, 2.248352, 13.634527], [6.530446, 2.568837, 16.316029], [4.434524, 4.446129, 16.087892], [4.408504, 4.77746, 13.396319], [6.494488, 6.674568, 13.627629], [6.456131, 7.015878, 16.315848], [4.370947, 8.904246, 16.077757], [4.342632, 9.247282, 13.393413], [6.446942, 11.148135, 13.624004], [6.384152, 11.46843, 16.312049], [4.285387, 13.345697, 16.102437], [4.230479, 13.682618, 13.417388], [6.322471, 15.57273, 13.617124], [6.299608, 15.921209, 16.306352], [4.218405, 17.809965, 16.099521]]}}, "run_times": ["r²SCAN+rVV10 relaxation of a free sheet in VASP, on 10×10 k-points (3 atoms): 214 s on 16 vCPUs (AMD EPYC).", "r²SCAN and HSE06 bands of a free sheet in VASP, on 18×18 k-points (3 atoms): 207 s on 16 vCPUs (AMD EPYC).", "r²SCAN bands of a free sheet with spin–orbit coupling in VASP, on 36×36 k-points (3 atoms): 238 s on 16 vCPUs (AMD EPYC).", "r²SCAN+rVV10 relaxation of a free sheet in VASP, on 8×8 k-points (4 atoms): 1,652 s on 16 vCPUs (AMD EPYC).", "r²SCAN and HSE06 bands of a free sheet in VASP, on 12×10 k-points (4 atoms): 305 s on 16 vCPUs (AMD EPYC).", "r²SCAN bands of a free sheet with spin–orbit coupling in VASP, on 36×30 k-points (4 atoms): 1,364 s on 16 vCPUs (AMD EPYC).", "r²SCAN+rVV10 search for the stack's spacing in VASP, on 3×2 k-points (83 atoms): 7,048 s on 60 vCPUs (AMD EPYC).", "r²SCAN+rVV10 relaxation of the stack in VASP, on 3×2 k-points (83 atoms): 3,611 s on 60 vCPUs (Intel Xeon).", "r²SCAN+rVV10 energy and dipole of the stack in VASP, on 3×2 k-points (83 atoms): 1,176 s on 60 vCPUs (Intel Xeon).", "r²SCAN+rVV10 energy and dipole of the stack's lower sheet in VASP, on 3×2 k-points (51 atoms): 1,976 s on 60 vCPUs (AMD EPYC).", "r²SCAN+rVV10 energy and dipole of the stack's upper sheet in VASP, on 3×2 k-points (32 atoms): 3,306 s on 60 vCPUs (AMD EPYC)."]}